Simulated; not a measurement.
{"formula": "Sm3Co6Sn5", "space_group": "Immm", "property": "magnetic moments under pressure", "method": {"name": "r²SCAN, from cells of slightly less and more volume with the shape and atoms relaxed, at 0 K", "program": "our DFT code", "known_error": "In our tests of r²SCAN on three strongly magnetic metals, the net moment's fall with pressure was within 12% of the measured one in two of them, but three times too small in YFe₂, and in 29 crystals whose d ln m/d ln V was 1 or more, another meta-GGA found no magnetic order in half, and typically differed by a factor of two in the rest; none of those tests used our PAW files with 4f in the core."}, "notes": ["The values leave out spin–orbit coupling.", "The remaining notes are on the crystal's structure and ground state.", "Sm is calculated as trivalent, with its 4f electrons held in the core, so their moment and levels are left out. Its PAW file is pslibrary's, regenerated with an added f projector that was set by agreement with VASP.", "r²SCAN puts the magnetic metals Cr, Fe and Co too low in energy beside many of their compounds, so one that has been made can seem unstable, most of all where that element is among its competing phases.", "The ground state's values with spin–orbit coupling are our DFT code's without it, plus the changes that VASP finds in r²SCAN, since our DFT code can't add it with our PAW files that hold 4f electrons in the core.", "r²SCAN can give a metal moments that are too large, or that the real one lacks, and can choose the wrong order."], "caution": "Some of these results are doubtful; see the notes after them.", "values": {"log_moment_slope_with_log_volume": 1.13, "hydrostatic_bulk_modulus_GPa": 95.8}, "structure": {"cell": {"a": 4.268, "b": 9.911, "c": 12.644}, "sites": [["Sm", "2a", 0, 0, 0], ["Sm", "4i", 0, 0, 0.317], ["Co", "4h", 0, 0.207, 0.5], ["Co", "8l", 0, 0.2747, 0.1069], ["Sn", "2d", 0.5, 0, 0.5], ["Sn", "8l", 0, 0.3426, 0.3228]], "relaxed_in": "r²SCAN", "starting_structure": "a calculated one from the Materials Project"}, "ground_state": {"method": "r²SCAN", "program": "our DFT code", "energy_above_hull_meV_per_atom": 83, "magnetic_order_without_4f_moments": "antiferromagnetic"}, "notes_on_the_results": {"notes": ["With 2% less and more volume (steps of 0.02 in ln V), and the shape and atoms relaxed, in the same magnetic order, the pressure changes by +2.00 and −1.83 GPa, which is a bulk modulus of 95.8 GPa. Each 1% of volume changes a by 0.23%, b by 0.41% and c by 0.35%.", "The integral of the spin density's size, which is 0.83 μB per atom, changes by −2.29% when squeezed and by +2.21% when stretched, so d ln m/d ln V is 1.13.", "Its elastic constants give a hydrostatic bulk modulus of 90.7 GPa instead, so the modulus and any slopes are rough."]}, "run_times": {"this_property": ["Our DFT code, r²SCAN relaxation in a fixed cell, 6 runs (28 atoms, 162 k-points, spin-polarised): from 72 s (3 steps) to 2.2 min (4 steps) on 16 vCPUs (AMD EPYC), summing to 9.4 min."]}}